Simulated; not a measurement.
{"formula": "SrCu2SiS4", "space_group": "I222", "property": "band gap under pressure", "method": {"name": "r²SCAN, from cells of slightly less and more volume with the shape and atoms relaxed, at 0 K", "program": "dft", "known_error": "In our tests of r²SCAN on nine mostly stiff crystals without moments, the gap's dE/d ln V was on average 1.0 eV from the measured one and its dE/dP 7 meV per GPa, though a soft crystal's error per GPa can be many times that."}, "notes": ["The remaining notes are on the crystal's structure and ground state.", "r²SCAN puts Cu's and Ag's filled d levels too high, so such a compound's gap is typically 0.6 to 1.1 eV too narrow, and can close."], "caution": "Some of these results are doubtful; see the notes after them.", "structure": {"cell": {"a": 6.17, "b": 6.789, "c": 7.741}, "sites": [["Sr", "2a", 0, 0, 0], ["Cu", "4j", 0, 0.5, 0.179], ["Si", "2c", 0, 0, 0.5], ["S", "8k", 0.2008, 0.1801, 0.34]], "relaxed_in": "r²SCAN", "starting_structure": "a calculated one from the Alexandria database"}, "values": {"gap_slope_with_pressure_meV_per_GPa": null, "gap_slope_with_log_volume_eV": null, "least_direct_gap_slope_with_log_volume_eV": null, "hydrostatic_bulk_modulus_GPa": null}, "ground_state": {"method": "r²SCAN", "program": "dft", "energy_above_hull_meV_per_atom": 39, "band_gap_eV": 1.13, "magnetic_order": "none"}, "notes_on_the_results": {"notes": ["Under pressure the cell's shape doesn't follow smoothly, so the numbers that follow may be far off, and don't count as results. With 2% less and more volume (steps of 0.02 in ln V), and the shape and atoms relaxed, the pressure changes by +0.32 and −0.63 GPa, which is a bulk modulus of 23.8 GPa. Each 1% of volume changes a by −0.01%, b by 0.95% and c by 0.06%. The r²SCAN gap changes by +40 meV when squeezed and by +53 meV when stretched. Those make no single slope. The squeezed side alone gives a dE/d ln V of −2.00 eV and the stretched side 2.63, and neither counts as a result. The least direct gap changes by +40 meV when squeezed and by +53 meV when stretched. Those make no single slope. The squeezed side alone gives a dE/d ln V of −2.00 eV and the stretched side 2.63, and neither counts as a result.", "A small strain leads to a lower energy, so the structure may be unstable, and these results are for it with its symmetry kept."]}, "run_times": {"this_property": ["r²SCAN relaxation in a fixed cell, 8 runs (8 atoms, 6×6×6 k-mesh): from 4 s (1 step) to 15 s (5 steps) on 16 vCPUs (AMD EPYC), summing to 86 s.", "r²SCAN single point with band energies, 3 runs (8 atoms, 4×4×4 k-mesh, bands at 55 k-points): 13 to 14 s each on 4 vCPUs (AMD EPYC), summing to 41 s.", "Together these used 26 vCPU-minutes."]}}